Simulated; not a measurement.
{"formula": "Sc3OsAl3Si2", "space_group": "P-62m", "property": "plasma frequency and Fermi velocity", "method": {"name": "r²SCAN", "program": "The DFT code and BoltzTraP2 26.3.1", "known_error": "In our tests on 28 metals, its plasma frequencies missed the measured ones by 13% in the median and were mostly too high, most of all in the magnets Fe and FeSn, at 1.7 and 2.6 times the measured."}, "notes": ["BoltzTraP2 interpolated the bands from 126 irreducible k-points. The sums over the Fermi surface are at 300 K, without spin–orbit coupling. The plasma frequency is Drude's, unscreened. All electrons are taken to have one mean free path λ, which isn't calculated. Correlations that make electrons heavier are left out."], "structure": {"cell": {"a": 6.59, "c": 4.101}, "sites": [["Sc", "3f", 0.4242, 0, 0], ["Os", "1a", 0, 0, 0], ["Al", "3g", 0.7638, 0, 0.5], ["Si", "2d", "1/3", "2/3", 0.5]], "relaxed_in": "r²SCAN", "starting_structure": "a calculated one from the Alexandria database"}, "values": {"plasma_frequency_eV": 2.07, "rms_fermi_velocity_1e5_m_per_s": 3.62, "resistivity_times_mean_free_path_1e-16_ohm_m2": 42.3, "lowest_plasma_frequency_eV": 1.86, "highest_plasma_frequency_eV": 2.43, "resistivity_times_mean_free_path_along_best_axis_1e-16_ohm_m2": 30.7, "resistivity_times_mean_free_path_along_worst_axis_1e-16_ohm_m2": 52.2}, "ground_state": {"method": "r²SCAN", "program": "dft", "energy_above_hull_meV_per_atom": 0, "magnetic_order": "none"}, "notes_on_the_results": {"notes": ["The plasma frequency is 1.86 eV in the ab plane and 2.43 along c, with a root mean square of 2.07. On their own k-mesh, these sums have 0.21 states per eV and atom at the Fermi level.", "The resistivity times λ is 52.2 × 10⁻¹⁶ Ω m² in the ab plane and 30.7 along c, with a harmonic mean of 42.3."]}, "run_times": {"this_property": ["r²SCAN single point with band energies, 2 runs (9 atoms, 360 k-points): 8 s (bands at 48 k-points) and 10 s (bands at 126 k-points) on 4 vCPUs (AMD EPYC).", "r²SCAN single point with band energies (9 atoms, 360 k-points, bands at 320 k-points): 9 s on 16 vCPUs (AMD EPYC).", "BoltzTraP2, band interpolation and Boltzmann transport, 2 runs (9 atoms, 5 bands): 3 s (48 irreducible k-points) and 3 s (126 irreducible k-points) on 4 vCPUs (AMD EPYC).", "Together these used 4.0 vCPU-minutes."]}}